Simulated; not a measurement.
{"formula": "C16H15N3O2", "space_group": "Cc", "property": "orbital make-up of the electronic states", "method": {"name": "r²SCAN+rVV10, with Löwdin's projections of the states", "program": "our DFT code", "known_error": "In our tests on 61 crystals, our DFT code and VASP agreed within 0.05 eV on a centre and 1 point on a share nine times in ten, but another choice of orbitals often changes a share by 10 to 60% of itself, and typically moves a centre by 0.1 eV, or by 0.3 for an early metal's d and 0.7 for a metal's p."}, "notes": ["Our DFT code projects the states on free atoms' orbitals, made orthogonal by Löwdin's method, and our own script averages over energy, so counts and shares are approximate.", "A shell's centre is the mean energy of the middle 80% of its filled states, over all its element's atoms, and its marks are the means around their 10% and 90% points. Its count includes its share of the bonds, so a formally empty shell has one too.", "Energies are from the valence-band top, and states are counted down to −12 eV. A shell may have gaps between its marks, so its centre is a mean and needn't be a level. Weight in a distant band can pull a mark far out, and the centre too.", "The shares of the highest filled and the lowest empty state are means over any states that are degenerate with them. Those within 0.3 eV can differ, since a flatter band nearby can outweigh that state.", "The rest of the states lies in shells that aren't named, such as most elements' outer s, or in no orbital, as between the atoms.", "The remaining notes are on the crystal's structure and ground state.", "In a crystal of molecules, the gap in r²SCAN+rVV10 was typically 35 to 45% narrower than by G₀W₀ in our tests."], "caution": "Some of these results are doubtful; see the notes after them.", "structure": {"cell": {"a": 31.175, "b": 5.71, "c": 7.027, "beta": 96.7}, "sites": [["C", "4a", 0, 0.0377, 0], ["C", "4a", 0.0585, 0.2144, 0.4472], ["C", "4a", 0.0696, 0.4287, 0.3713], ["C", "4a", 0.0897, 0.0409, 0.4862], ["C", "4a", 0.1117, 0.4716, 0.3387], ["C", "4a", 0.132, 0.0856, 0.4528], ["C", "4a", 0.1437, 0.3009, 0.3799], ["C", "4a", 0.1878, 0.3523, 0.3454], ["C", "4a", 0.2217, 0.2046, 0.3193], ["C", "4a", 0.2978, 0.2985, 0.262], ["C", "4a", 0.3086, 0.0836, 0.1878], ["C", "4a", 0.3295, 0.4685, 0.3073], ["C", "4a", 0.3511, 0.0383, 0.1565], ["C", "4a", 0.3715, 0.4242, 0.2744], ["C", "4a", 0.3825, 0.2104, 0.197], ["C", "4a", 0.4413, 0.0413, 0.6462], ["H", "4a", 0.0177, 0.1302, 0.1205], ["H", "4a", 0.0447, 0.4404, 0.8374], ["H", "4a", 0.0819, 0.1267, 0.0454], ["H", "4a", 0.1202, 0.3629, 0.7779], ["H", "4a", 0.1562, 0.0501, 0.9846], ["H", "4a", 0.2244, 0.0161, 0.3174], ["H", "4a", 0.2841, 0.0502, 0.6547], ["H", "4a", 0.3209, 0.3674, 0.8698], ["H", "4a", 0.3588, 0.1293, 0.5972], ["H", "4a", 0.3965, 0.4463, 0.8104], ["H", "4a", 0.4239, 0.1349, 0.5259], ["H", "4a", 0.4401, 0.141, 0.7784], ["H", "4a", 0.4748, 0.0168, 0.6206], ["H", "4a", 0.4665, 0.5151, 0.026], ["H", "4a", 0.5014, 0.3614, 0.3685], ["O", "4a", 0.0162, 0.1928, 0.4796], ["O", "4a", 0.4246, 0.1889, 0.1654], ["N", "4a", 0.2021, 0.4227, 0.8339], ["N", "4a", 0.2424, 0.4233, 0.8028], ["N", "4a", 0.2549, 0.3502, 0.294]], "relaxed_in": "r²SCAN+rVV10", "starting_structure": "a measured one from the Crystallography Open Database"}, "values": {"filled_shells": {"C 2p": {"electrons_per_atom": 2.8, "centre_eV": -5.41, "lower_mark_eV": -9.9, "upper_mark_eV": -1.4}, "H 1s": {"electrons_per_atom": 0.7, "centre_eV": -6.2, "lower_mark_eV": -10.1, "upper_mark_eV": -3.4}, "O 2p": {"electrons_per_atom": 4.2, "centre_eV": -5.04, "lower_mark_eV": -8.6, "upper_mark_eV": -1.6}, "N 2p": {"electrons_per_atom": 3.1, "centre_eV": -4.88, "lower_mark_eV": -10.6, "upper_mark_eV": -1.4}}, "shares_within_0.3_eV_of_the_valence_band_top_percent": {"C 2p": 69, "N 2p": 15, "O 2p": 14, "H 1s": 2, "the rest": 1}, "shares_within_0.3_eV_of_the_conduction_band_bottom_percent": {"C 2p": 75, "N 2p": 16, "O 2p": 2, "H 1s": 1, "the rest": 6}, "shares_of_the_highest_filled_state_percent": {"C 2p": 69, "N 2p": 15, "O 2p": 13, "H 1s": 2, "the rest": 1}, "shares_of_the_lowest_empty_state_percent": {"C 2p": 81, "N 2p": 9, "O 2p": 1, "H 1s": 1, "the rest": 8}}, "ground_state": {"method": "r²SCAN+rVV10", "program": "our DFT code", "energy_above_hull_meV_per_atom": 251, "magnetic_order": "none"}, "notes_on_the_results": {"notes": ["What a shell has below the lowest energy that is counted, as in the 2s bands of N, O and F, is left out, so its count can be short. That limit may run through a band here, so the marks and centres of H 1s and N 2p may depend on it.", "The remaining notes are on the crystal's structure and ground state.", "Its volume ends 8% smaller and its cell's c ends 8% shorter than in the measured structure from which it began. The calculation leaves out thermal and zero-point expansion."]}, "run_times": {"this_property": ["Our DFT code, r²SCAN+rVV10 single point with density of states (72 atoms, 100 k-points, 800-point k-mesh for the density of states): 6.8 min on 16 vCPUs (AMD EPYC)."]}}